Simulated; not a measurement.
{"formula": "Cs2KRh(CN)6", "space_group": "P2_1/c", "property": "elastic stiffness", "method": {"name": "r²SCAN, from the stresses under strains of about 1% with the atoms relaxed, at 0 K", "program": "dft", "known_error": "In our tests of r²SCAN on semiconductors and insulators without moments, the bulk modulus was typically 6% from the measured one (167 crystals), and the shear modulus 4%, mostly too high (57)."}, "notes": ["The constants are the independent ones, in Voigt's notation, with x along a and y in the plane of a and b.", "The first three moduli are a polycrystal's, as Hill's means of Reuss's and Voigt's bounds, and they give the sound speeds and the Debye temperature. The hydrostatic bulk modulus is a single crystal's, in the limit of zero pressure. The minimum conductivity is Cahill's estimate of what vibrations alone would carry in the same solid fully disordered, at high temperature, and isn't the crystal's.", "An elastically stable crystal can still have unstable vibrations.", "The remaining notes are on the crystal's structure and ground state.", "The gap in r²SCAN is typically 20 to 30% too narrow, by our tests."], "values": {"bulk_modulus_GPa": 16.0, "shear_modulus_GPa": 5.2, "young_modulus_GPa": 14.1, "poisson_ratio": 0.35, "elastically_stable": true, "elastic_constants_GPa": {"C11": 19.7, "C12": 16.0, "C13": 10.7, "C22": 28.3, "C23": 10.3, "C33": 24.7, "C44": 5.2, "C55": 3.5, "C66": 7.5, "C15": 0.1, "C25": 0.2, "C35": 1.3, "C46": -0.6}, "density_g_per_cm3": 2.62, "hydrostatic_bulk_modulus_GPa": 15.7, "bulk_modulus_bounds_GPa": [15.7, 16.3], "shear_modulus_bounds_GPa": [4.8, 5.6], "universal_anisotropy_index": 0.84, "bulk_over_shear_modulus": 3.06, "young_moduli_along_x_y_z_GPa": [9.5, 15.2, 18.3], "linear_compressibilities_along_x_y_z_per_TPa": [29.8, 9.82, 24.0], "longitudinal_sound_speed_km_per_s": 2.96, "transverse_sound_speed_km_per_s": 1.41, "mean_sound_speed_km_per_s": 1.59, "debye_temperature_K": 168, "minimum_lattice_thermal_conductivity_W_per_m_K": 0.41}, "structure": {"cell": {"a": 7.743, "b": 8.266, "c": 13.511, "beta": 124.11}, "sites": [["Cs", "4e", 0.2218, 0.0742, 0.7473], ["K", "2a", 0, 0, 0], ["Rh", "2d", 0.5, 0, 0.5], ["C", "4e", 0.2539, 0.1312, 0.4653], ["C", "4e", 0.3272, 0.7021, 0.955], ["C", "4e", 0.41, 0.0261, 0.3299], ["N", "4e", 0.1084, 0.2056, 0.4426], ["N", "4e", 0.2241, 0.6824, 0.4276], ["N", "4e", 0.3589, 0.0448, 0.2317]], "relaxed_in": "r²SCAN", "starting_structure": "a calculated one from the Open Quantum Materials Database"}, "ground_state": {"method": "r²SCAN", "program": "dft", "energy_above_hull_meV_per_atom": 1, "magnetic_order": "none"}, "run_times": {"this_property": ["r²SCAN relaxation in a fixed cell for the elastic constants, 9 runs (32 atoms, 36 k-points): from 13 s (2 steps) to 74 s (5 steps) on 16 vCPUs, summing to 4.5 min."]}}